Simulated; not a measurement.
{"formula": "LaCu5Ga2", "space_group": "Immm", "property": "orbital make-up of the electronic states", "method": {"name": "r²SCAN, with Löwdin's projections of the states", "program": "our DFT code", "known_error": "In our tests on 61 crystals, our DFT code and VASP agreed within 0.05 eV on a centre and 1 point on a share nine times in ten, but another choice of orbitals often changes a share by 10 to 60% of itself, and typically moves a centre by 0.1 eV, or by 0.3 for an early metal's d and 0.7 for a metal's p."}, "notes": ["Our DFT code projects the states on free atoms' orbitals, made orthogonal by Löwdin's method, and our own script averages over energy, so counts and shares are approximate.", "A shell's centre is the mean energy of the middle 80% of its filled states, over all its element's atoms, and its marks are the means around their 10% and 90% points. Its count includes its share of the bonds, so a formally empty shell has one too.", "Energies are from the Fermi level, and states are counted down to −12 eV, or −17 for La 5d, Ga 4s and Ga 4p. A shell may have gaps between its marks, so its centre is a mean and needn't be a level. Weight in a distant band can pull a mark far out, and the centre too.", "Densities of states are of both spins, and are converged to about 5%, except beside narrow peaks and in dips. Those at the Fermi level are averaged over about 0.1 eV, so beside a steep edge they take in its tail.", "The rest of the states lies in shells that aren't named, such as most elements' outer s, or in no orbital, as between the atoms. Most metals' empty p shells aren't projected on, so their neighbours' counts and shares take in part of that weight.", "The d shell of La is wide enough to take in part of the neighbours' states, so its weight in the filled states and at the Fermi level can be too high.", "The f shell of La is empty in the free atom, so its count is mixed in from other states, and its weight in the filled states and at the Fermi level depends much on the projection."], "values": {"filled_shells": {"La 5d": {"electrons_per_atom": 2.3, "centre_eV": -2.36, "lower_mark_eV": -6.3, "upper_mark_eV": -0.3}, "La 4f": {"electrons_per_atom": 0.2, "centre_eV": -1.82, "lower_mark_eV": -4.4, "upper_mark_eV": -0.2}, "Cu 3d": {"electrons_per_atom": 9.7, "centre_eV": -3.09, "lower_mark_eV": -4.1, "upper_mark_eV": -2.2}, "Ga 4s": {"electrons_per_atom": 1.3, "centre_eV": -6.58, "lower_mark_eV": -8.7, "upper_mark_eV": -1.9}, "Ga 4p": {"electrons_per_atom": 2.6, "centre_eV": -2.75, "lower_mark_eV": -5.9, "upper_mark_eV": -0.4}}, "states_at_the_fermi_level_per_eV_per_atom": 0.42, "mean_states_per_eV_per_atom_in_ranges_from_the_fermi_level": {"−1.5 to 0 eV": 0.51, "−0.3 to 0 eV": 0.42, "0 to 0.3 eV": 0.41, "0 to 1.5 eV": 0.39}, "shares_at_the_fermi_level_percent": {"Ga 4p": 37, "La 5d": 21, "Cu 3d": 17, "Ga 4s": 3, "La 4f": 3, "the rest": 19}, "states_at_the_fermi_level_per_eV_per_atom_of_its_element": {"La 5d": 0.72, "La 4f": 0.096, "Cu 3d": 0.12, "Ga 4s": 0.054, "Ga 4p": 0.62}}, "structure": {"cell": {"a": 3.994, "b": 6.708, "c": 9.614}, "sites": [["La", "2a", 0, 0, 0], ["Cu", "2d", 0.5, 0, 0.5], ["Cu", "8l", 0, 0.1785, 0.367], ["Ga", "4j", 0.5, 0, 0.2529]], "relaxed_in": "r²SCAN", "starting_structure": "a calculated one from the Alexandria database"}, "ground_state": {"method": "r²SCAN", "program": "our DFT code", "energy_above_hull_meV_per_atom": 103, "magnetic_order": "none"}, "notes_on_the_results": {"notes": ["Within 1.5 eV of the Fermi level the density of states, per eV and atom and averaged over about 0.1 eV, is highest (0.70) at −1.15 eV. It stays above half of that from −1.58 to +0.83 eV, which reaches beyond those 1.5 eV. Within 1.5 eV of the Fermi level it is lowest (0.32) at +1.05 eV."]}, "run_times": {"this_property": ["Our DFT code, r²SCAN single point with density of states (8 atoms, 10×10×10 k-mesh, 19×19×19 k-mesh for the density of states): 49 s on 16 vCPUs (AMD EPYC)."]}}